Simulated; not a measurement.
{"formula": "CsC3ON3", "space_group": "P2_1/c", "property": "band gap", "method": {"name": "HSE06, without phonons or spin–orbit coupling, but for the values that name the coupling", "program": "dft", "known_error": "In our tests on 150 semiconductors to which it gave 1 to 4 eV, HSE06 missed the measured gap by 0.3 eV on average, and was up to about 1 eV too narrow in ionic ones."}, "notes": ["Coordinates of k are in the reciprocal axes of the conventional cell."], "values": {"band_gap_eV": 3.76, "gap_type": "indirect", "valence_top_at": "zone-boundary point k = (0.5, 0, 0)", "conduction_bottom_at": "Γ", "least_direct_gap_eV": 3.85, "least_direct_gap_at": "Γ", "band_gap_with_spin_orbit_eV": 3.76}, "structure": {"cell": {"a": 7.933, "b": 12.734, "c": 5.672, "beta": 94.73}, "sites": [["Cs", "4e", 0.21, 0.1092, 0.3691], ["C", "4e", 0.1449, 0.6457, 0.5937], ["C", "4e", 0.285, 0.6312, 0.461], ["C", "4e", 0.4505, 0.6527, 0.5579], ["O", "4e", 0.3777, 0.5845, 0.1157], ["N", "4e", 0.0259, 0.6557, 0.6978], ["N", "4e", 0.2531, 0.5952, 0.236], ["N", "4e", 0.4087, 0.1668, 0.8781]], "relaxed_in": "r²SCAN", "starting_structure": "a measured one from the Crystallography Open Database"}, "ground_state": {"method": "r²SCAN", "program": "dft", "energy_above_hull_meV_per_atom": 528, "band_gap_eV": 2.35, "magnetic_order": "none"}, "notes_on_the_results": {"notes": ["Spin–orbit coupling doesn't change the gap in r²SCAN on this structure, and so is taken not to change HSE06's."]}, "run_times": {"this_property": ["HSE06 single point with band energies (32 atoms, 16 k-points, bands at 6 k-points): 31 s on 32 vCPUs (AMD EPYC).", "r²SCAN+SOC single point with band energies (32 atoms, 16 k-points, with a search for the band edges over many further k-points): 27 s on 16 vCPUs (AMD EPYC).", "Together these used 24 vCPU-minutes.", "Of these, the runs added for a study of the band edges with spin–orbit coupling (methods run: r²SCAN+SOC) used 7.2 vCPU-minutes.", "A calculation may also rest on runs that weren't added for it."]}}